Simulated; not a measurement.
{"formula": "Ba2ZnF8", "space_group": "C2/m", "property": "band gap and magnetic moments under pressure", "method": {"name": "r²SCAN, from cells of slightly less and more volume with the shape and atoms relaxed, at 0 K", "program": "dft", "known_error": "In our tests of r²SCAN on nine mostly stiff crystals without moments, the gap's dE/d ln V was on average 1.0 eV from the measured one and its dE/dP 7 meV per GPa, though a soft crystal's error per GPa can be many times that, and those tests say nothing of a magnet's slopes."}, "notes": ["The remaining notes are on the crystal's structure and ground state.", "Where the moments lie on non-metals, the gap in r²SCAN can be far narrower than a hybrid functional's.", "r²SCAN can choose the wrong magnetic order, or give one to a crystal that really has none."], "caution": "Some of these results are doubtful; see the notes after them.", "values": {"gap_slope_with_pressure_meV_per_GPa": -10.1, "gap_slope_with_log_volume_eV": 0.45, "least_direct_gap_slope_with_log_volume_eV": 0.32, "log_moment_slope_with_log_volume": -0.02, "hydrostatic_bulk_modulus_GPa": 44.0}, "structure": {"cell": {"a": 14.852, "b": 4.562, "c": 5.09, "beta": 110.14}, "sites": [["Ba", "4i", 0.3334, 0, 0.3263], ["Zn", "2a", 0, 0, 0], ["F", "4i", 0.0803, 0, 0.3698], ["F", "4i", 0.1126, 0, 0.9168], ["F", "4i", 0.2698, 0, 0.757], ["F", "4i", 0.4979, 0, 0.1854]], "relaxed_in": "r²SCAN", "starting_structure": "a calculated one from the Alexandria database"}, "ground_state": {"method": "r²SCAN", "program": "dft", "energy_above_hull_meV_per_atom": 60, "band_gap_eV": 0.76, "magnetic_order": "antiferromagnetic"}, "notes_on_the_results": {"notes": ["With 2% less and more volume (steps of 0.02 in ln V), and the shape and atoms relaxed, in the same magnetic order, the pressure changes by +0.93 and −0.83 GPa, which is a bulk modulus of 44.0 GPa. Each 1% of volume changes a by 0.96%, b by 0.04% and c by −0.14%, and the angles too.", "The r²SCAN gap changes by −12 meV when squeezed and by +6 meV when stretched, so dE/d ln V is 0.45 eV and dE/dP is −10.1 meV per GPa. The two sides differ, so that slope is rough.", "The least direct gap changes by −10 meV when squeezed and by +2 meV when stretched, so its dE/d ln V is 0.32 eV and its dE/dP is −7.2 meV per GPa. The two sides differ, so that slope is rough.", "The integral of the spin density's size, which is 0.19 μB per atom, changes by −0.03% when squeezed and by −0.12% when stretched, so d ln m/d ln V is −0.02.", "Its elastic constants didn't settle whether the structure is mechanically stable, and these results are for it with its symmetry kept.", "A slope of under 1 eV in the volume is within the method's error, so even its sign is unsure."]}, "run_times": {"this_property": ["r²SCAN relaxation in a fixed cell, 9 runs (22 atoms, 120 k-points, spin-polarised): from 21 s (4 steps) to 32 s (5 steps) on 16 vCPUs (AMD EPYC), summing to 3.7 min.", "r²SCAN single point with band energies, 3 runs (22 atoms, 120 k-points, spin-polarised): from 23 s (bands at 62 k-points) to 46 s (bands at 38 k-points) on 16 vCPUs, summing to 95 s.", "Together these used 85 vCPU-minutes."]}}